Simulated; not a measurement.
{"formula": "ZnMo2O4", "space_group": "P-1", "property": "electric field gradients and quadrupole couplings", "method": {"name": "r²SCAN+U (U = 2.7 eV on Mo)", "program": "dft", "known_error": "In our tests on 74 crystals, none a known magnet or with a U, 83 quadrupole couplings lay typically 10% from the measured ones, but small ones can be far off, and in four salts with nearly degenerate d orbitals Fe's Mössbauer splittings were mostly 1.6 to 3 times too large."}, "notes": ["The gradients are for atoms at rest. Vzz is the tensor's principal value of largest size. A coupling is the size of eQVzz/h, for the isotope's tabulated quadrupole moment Q (Stone, IAEA, INDC(NDS)-0833, 2021). A site's number counts its element's sites in the structure's order.", "The gradients are those of the magnetic state, whose order, uneven filling of the orbitals or slight distortion can give a site a gradient or an asymmetry that the structure's symmetry forbids. Where it makes a site's atoms differ, the largest is given. An NQR line leaves out the hyperfine field of that order, which would split it.", "The remaining notes are on the crystal's structure and ground state.", "The gap in r²SCAN+U may be too narrow, but a U on Mo or W can also open a gap in a crystal that is really a metal.", "r²SCAN+U can choose the wrong magnetic order, or give one to a crystal that really has none."], "caution": "Some of these results are doubtful; see the notes after them.", "structure": {"cell": {"a": 3.227, "b": 7.49, "c": 7.801, "alpha": 78.48, "beta": 79.42, "gamma": 78.02}, "sites": [["Zn", "2i", 0.1053, 0.4062, 0.3954], ["Mo", "2i", 0.1657, 0.0092, 0.691], ["Mo", "2i", 0.3576, 0.3181, 0.9644], ["O", "2i", 0.1314, 0.8255, 0.9044], ["O", "2i", 0.1791, 0.508, 0.146], ["O", "2i", 0.2203, 0.1328, 0.4184], ["O", "2i", 0.4608, 0.8517, 0.2336]], "relaxed_in": "r²SCAN+U (U = 2.7 eV on Mo)", "starting_structure": "a calculated one from the Materials Project"}, "values": {"sites": {"Zn": {"Vzz_1e21_V_per_m2": 15.1, "asymmetry": 0.39, "Vzz_axis": "along a", "isotope": "67Zn", "quadrupole_coupling_size_MHz": 44.5, "highest_NQR_line_MHz": 13.0}, "Mo1": {"Vzz_1e21_V_per_m2": 10.5, "asymmetry": 0.96, "isotope": "95Mo", "quadrupole_coupling_size_MHz": 5.61, "highest_NQR_line_MHz": 1.49}, "Mo2": {"Vzz_1e21_V_per_m2": 3.05, "asymmetry": 0.93, "isotope": "95Mo", "quadrupole_coupling_size_MHz": 1.62, "highest_NQR_line_MHz": 0.434}, "O1": {"Vzz_1e21_V_per_m2": -2.84, "asymmetry": 0.96, "isotope": "17O", "quadrupole_coupling_size_MHz": 1.76, "highest_NQR_line_MHz": 0.468}, "O2": {"Vzz_1e21_V_per_m2": 1.13, "asymmetry": 0.29, "isotope": "17O", "quadrupole_coupling_size_MHz": 0.701, "highest_NQR_line_MHz": 0.207}, "O3": {"Vzz_1e21_V_per_m2": 1.98, "asymmetry": 0.53, "isotope": "17O", "quadrupole_coupling_size_MHz": 1.23, "highest_NQR_line_MHz": 0.35}, "O4": {"Vzz_1e21_V_per_m2": -3.11, "asymmetry": 0.14, "isotope": "17O", "quadrupole_coupling_size_MHz": 1.93, "highest_NQR_line_MHz": 0.575}}}, "ground_state": {"method": "r²SCAN+U", "program": "dft", "energy_above_hull_meV_per_atom": 123, "magnetic_order": "antiferromagnetic"}, "notes_on_the_results": {"notes": ["Where the asymmetry is near 1, Vzz's sign and axis say little.", "The remaining notes are on the crystal's structure and ground state.", "The crystal's relaxation began in space group P1 with 14 atoms in the primitive cell, and ended within 0.03 Å of the higher symmetry of space group P-1.", "The crystal lies 123 meV per atom above another structure of this formula, one from the Materials Project in space group Fd-3m.", "The electrons with a U may settle in several states, and this is the lowest that a search found in this cell.", "A U works against bonds between atoms of Mo or W, and favours moments in their place: in our tests with r²SCAN, it removed the pairs of MoO₂'s measured structure, and took the real La₂Mo₂O₇ from 9 to 67 meV per atom above the hull. Here such atoms have moments and lie near enough to bond, so those moments, the structure and any gap may be false, and the crystal may seem more stable than it is."]}, "run_times": {"this_property": ["r²SCAN+U single point with electric field gradients (28 atoms, 128 k-points, spin-polarised): 46 s on 16 vCPUs (AMD EPYC)."]}}